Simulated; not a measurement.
{"formula": "RbTmP4O12", "space_group": "P2_1/c", "property": "point defect", "of": {"defect": "Mn on Tm's site"}, "method": {"name": "r²SCAN supercell at one k-point, searched from several starting structures in PBEsol, corrected for its size, and set against HSE06's band edges", "program": "VASP 6.6.1, with our DFT code for the band edges and the permittivity, and pydefect 0.10.1 for the correction", "known_error": "Twenty-nine levels of Ti to Cu, nearly all in tetrahedral semiconductors, were 0.2 eV from measured ones on average, but both in gaps of over 3.5 eV were 0.8 too high; formation energies were 0.5 eV off for Schottky and Frenkel pairs, nearly all in halides, and a like calculation of neutral oxygen vacancies was 0.8 eV off."}, "notes": ["Charges from +4 to −4 were calculated, in a supercell of 72 atoms whose images lie 8.8 Å apart. There, at one mean-value k-point, away from Γ, VASP relaxed 60 defect structures with PBEsol, and then, with r²SCAN, the best at each charge that the defect held. A relaxation stops, often at its first step in the second functional, once it is predicted to gain under 4 meV more in the first or 8 meV in the second, and that gain is counted. One that runs out of steps may have up to 50 meV left. The size correction (after Kumagai and Oba) uses a static permittivity of 6.1 to 7.3 by axis.", "Only the nearest neighbours are listed, so longer bonds may be left out.", "The remaining notes are on the crystal's structure and ground state.", "Tm is calculated as trivalent, with its 4f electrons held in the core, so their moment and levels are left out. Its PAW file is pslibrary's, regenerated with an added f projector that was set by agreement with VASP.", "Tm's empty 4f level may really lie below the conduction band, and narrow the gap.", "The gap in r²SCAN is usually too narrow, unless a real 4f level lies inside it."], "caution": "Some of these results are doubtful; see the notes after them.", "values": {"stable_charges": null, "transition_levels": null, "formation_energy_with_fermi_level_at_valence_band_top_eV": null, "formation_energy_with_fermi_level_in_mid_gap_eV": null}, "structure": {"cell": {"a": 10.199, "b": 8.793, "c": 12.685, "beta": 124.13}, "sites": [["Rb", "4e", 0.2331, 0.0629, 0.0428], ["Tm", "4e", 0.3158, 0.7278, 0.8176], ["P", "4e", 0.0248, 0.0241, 0.2802], ["P", "4e", 0.1985, 0.6128, 0.0247], ["P", "4e", 0.3272, 0.1708, 0.3685], ["P", "4e", 0.3906, 0.0919, 0.7424], ["O", "4e", 0.0364, 0.5508, 0.9011], ["O", "4e", 0.0737, 0.5868, 0.7191], ["O", "4e", 0.1349, 0.5933, 0.3016], ["O", "4e", 0.1555, 0.1571, 0.3455], ["O", "4e", 0.1634, 0.7146, 0.0997], ["O", "4e", 0.269, 0.0469, 0.5967], ["O", "4e", 0.2807, 0.2102, 0.756], ["O", "4e", 0.2973, 0.6727, 0.9818], ["O", "4e", 0.3719, 0.0256, 0.3367], ["O", "4e", 0.4249, 0.5427, 0.325], ["O", "4e", 0.4317, 0.2437, 0.4949], ["O", "4e", 0.4745, 0.6773, 0.7429]], "relaxed_in": "r²SCAN", "starting_structure": "a calculated one from the Materials Project"}, "ground_state": {"method": "r²SCAN", "program": "our DFT code", "energy_above_hull_meV_per_atom": 0, "magnetic_order_without_4f_moments": "none"}, "notes_on_the_results": {"notes": ["The band edges are HSE06's, by our DFT code, 7.6 eV apart. Aligned by the mean electrostatic potential, HSE06's valence-band top lies 0.85 eV below r²SCAN's, and its conduction-band bottom 0.32 eV above r²SCAN's, whose gap is 6.42 eV with the supercell's settings. The 4f electrons of Tm are held in the core, so any band edge, level or trapping that they would bring is left out. Unless it is said below, a deep level stays put while those edges move, so its depth changes by that edge's shift.", "The defect's levels aren't settled, since at a charge of −4 the whole cell rearranged. Started from the same rearrangement, the perfect supercell gains nothing that matters in PBEsol, so the rearrangement is the defect's own, and reaches too far for this cell.", "The study goes on without counting those runs of the defect, so none of the numbers below is settled. That leaves no calculated state at a charge of −4, though one there may be stable. It may lie far lower, so any formation energy below may be far too high, and any charge beyond those that were calculated is a guess. As the Fermi level rises through the gap, the defect's charge goes from +2 to +1, then 0, then −1, then −3. (+2/+1) lies 0.58 eV above the valence-band top and 7.00 eV below the conduction-band bottom. (+1/0) lies 1.20 eV above the valence-band top and 6.38 eV below the conduction-band bottom. (0/−1) lies 2.33 eV above the valence-band top and 5.25 eV below the conduction-band bottom. (−1/−3) lies 6.40 eV above the valence-band top and 1.18 eV below the conduction-band bottom. It takes more than one electron at once (negative U), and there the charge −2 lies 0.86 eV higher.", "At a charge of +2, with four unpaired electrons and 73% of the atoms' spin on one Mn, it has 6 O at 1.87 to 1.99 Å, where Tm had 8 O at 2.25 to 2.39 Å (of which 2 O are now 3.35 to 3.47 Å away), and lies 0.8 Å off the site, and 2 O atoms have moved 1.4 to 1.7 Å towards the defect's site. At a charge of +1, with three unpaired electrons and 95% of the atoms' spin on one Mn, it has 6 O at 1.86 to 2.02 Å, where Tm had 8 O at 2.25 to 2.39 Å (of which 2 O are now 3.41 to 3.46 Å away), and lies 0.8 Å off the site, and 2 O atoms have moved 1.4 to 1.6 Å towards the defect's site. At a charge of 0, with four unpaired electrons and 96% of the atoms' spin on one Mn, it has 5 O at 1.93 to 2.10 Å, where Tm had 8 O at 2.25 to 2.39 Å (of which 3 O are now 2.98 to 3.06 Å away), and lies 0.6 Å off the site. At a charge of −1, with five unpaired electrons and 97% of the atoms' spin on one Mn, it has 8 O at 2.19 to 2.61 Å, where Tm had 8 O at 2.25 to 2.39 Å. At a charge of −3, with five unpaired electrons and 97% of the atoms' spin on one Mn, it has 6 O at 2.16 to 2.41 Å, where Tm had 8 O at 2.25 to 2.39 Å (of which 2 O are now 2.67 to 4.11 Å away), and one O atom has moved 2.0 Å away from the defect's site.", "Formation energy, not settled: 0.29 eV with the Fermi level in mid-gap (−0.02 eV at the valence-band top and −5.86 eV at the conduction-band bottom), under the conditions of growth that favour the defect most, with chemical potentials, counted from the elements at 0 K, of −4.59 eV for Mn and −11.02 eV for Tm, in equilibrium with solid RbMnP₄O₁₂ (structure by analogy). Where the energy is below zero, the defect would form until it had moved the Fermi level.", "At a charge of 0 the defect can capture an electron from the conduction-band bottom, which frees 5.25 eV. Its luminescence isn't settled, since its levels aren't, so these numbers are only for information. The atoms then move, by 7.9 amu^½ Å in mass-weighted distance, and give 1.79 eV to phonons, so the emission peaks at 3.47 eV. Of that relaxation, 0.46 eV is the correction for the cell's size, mostly for the ions' polarisation beyond it. The motion and its forces are only those within the cell. By the forces that set off that motion, the phonons' mean energy is 78 meV, and so the Huang–Rhys factor is 23. That makes the band 0.88 eV wide at half its height in the cold, and 0.92 eV at 300 K. The two states' parabolas cross 1.7 eV up, which is the classical barrier to capture without light. Any error in HSE06's gap passes into these energies.", "At a charge of +2 and −4 at least one starting structure didn't settle, or rearranged the whole cell, and is left out. Where Mn has a partly filled d or f shell, its levels are less sure, since r²SCAN misplaces such a shell.", "These further numbers aren't settled. A state at a charge of −4 isn't counted, since the whole cell rearranged. If it is counted, then by r²SCAN's own states, at +4, +3, +2, +1, 0, −1, −2, −3 and −4, (−3/−4) lies 0.20 eV below the conduction-band bottom."]}, "run_times": {"this_property": ["Our DFT code, r²SCAN single point (72 atoms, 18 k-points): 15 s on 16 vCPUs (AMD EPYC).", "Our DFT code, HSE06 single point with band energies (72 atoms, 8 k-points, bands at 1 k-point): 6.5 min on 32 vCPUs (Intel Xeon).", "Our DFT code, r²SCAN single point with band energies (72 atoms, 24 k-points, bands at 4 k-points): 28 s on 16 vCPUs (Intel Xeon).", "Our DFT code, r²SCAN DFPT Γ-point phonons, permittivity and Born charges with their ground state (72 atoms, 18 k-points): 2.2 h on 16 vCPUs (AMD EPYC).", "pydefect, finite-size charge corrections, 63 runs: 2 to 4 s each on 4 vCPUs, summing to 2.8 min.", "Its runs, timed or not, include those on the perfect crystal, and any on an element, but not those behind its hull of competing phases."]}}